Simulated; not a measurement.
{"material": "amorphous Ta₆₁Ti₂₆La₁₃ oxide", "nominal_atomic_percent": {"La": 4.01, "O": 69.14, "Ta": 18.83, "Ti": 8.02}, "how_its_cells_were_made": "The learned potential PET-MAD-S 1.6 cooled 6 melts of about 99 atoms (starting temperature 3800 to 4400 K) at 85 to 97 K/ps, with its pressure corrected to DFT's, to 45% of their starting temperature, and then to 300 K in a few ps. VASP, in r²SCAN+rVV10 without spin, then relaxed each glass's atoms and volume at 0 K. Springs kept the hot anions from pairing. So fast a quench leaves more disorder than a real glass has, and the composition may really crystallise or unmix.", "cell": "Number 5 of 6. One cell's values scatter about the glass's.", "atoms_in_the_cell": {"La": 4, "O": 72, "Ta": 20, "Ti": 8}, "structure": {"method": "A learned potential's quench, last relaxed in r²SCAN+rVV10 by our DFT code.", "cubic_cell_side_angstrom": 11.422, "positions_angstrom": {"La": [[1.7, 8.83, 10.93], [1.96, 3.21, 1.43], [10.21, 2.02, 10.22], [8.41, 6.77, 1.24]], "O": [[0.67, 2.16, 3.3], [5.61, 9.08, 2.44], [3.22, 3.47, 10.87], [5.32, 10.08, 7.9], [4.32, 5.65, 9.32], [5.78, 7.43, 8.48], [4.68, 7.8, 6.27], [0.61, 6.05, 7.0], [3.24, 5.64, 6.41], [1.5, 8.61, 6.31], [8.35, 5.33, 7.74], [10.66, 4.17, 8.04], [8.56, 9.33, 1.89], [5.7, 3.4, 9.83], [6.59, 2.52, 1.24], [1.69, 3.12, 6.23], [10.22, 9.8, 6.64], [2.54, 11.23, 7.33], [5.1, 0.99, 6.79], [0.17, 4.78, 2.15], [3.16, 10.61, 9.89], [8.07, 9.03, 7.67], [0.5, 0.48, 5.76], [3.2, 2.04, 8.26], [4.33, 3.74, 2.11], [6.06, 11.19, 0.55], [4.4, 3.29, 4.99], [0.19, 9.45, 4.01], [5.41, 3.93, 7.48], [2.81, 7.82, 8.4], [9.91, 7.22, 7.64], [9.19, 2.61, 3.3], [7.47, 7.28, 5.97], [11.41, 1.86, 0.78], [11.19, 4.64, 5.08], [9.31, 0.95, 5.52], [8.74, 4.44, 5.49], [4.35, 6.5, 2.86], [2.49, 4.59, 3.89], [9.85, 6.83, 5.18], [8.56, 4.48, 0.63], [11.36, 9.76, 0.91], [2.14, 7.59, 1.39], [2.12, 4.49, 8.64], [9.82, 5.83, 10.1], [9.44, 8.45, 9.94], [7.24, 11.35, 3.15], [3.45, 9.85, 0.98], [0.31, 9.3, 8.75], [9.04, 9.39, 4.46], [8.97, 0.93, 0.86], [10.55, 7.48, 2.39], [7.43, 7.42, 3.34], [10.33, 11.32, 3.16], [4.97, 0.86, 9.85], [1.11, 6.67, 4.33], [3.23, 1.19, 0.86], [6.28, 5.04, 4.24], [6.04, 5.47, 0.49], [6.84, 2.22, 4.59], [7.31, 7.57, 10.64], [4.52, 7.68, 0.09], [7.13, 5.38, 9.7], [9.04, 5.44, 3.16], [9.57, 11.31, 9.35], [8.08, 3.0, 9.84], [0.36, 1.52, 8.49], [7.56, 2.71, 6.99], [0.44, 3.96, 10.75], [3.11, 8.9, 3.7], [6.47, 9.6, 5.22], [0.84, 6.86, 9.66]], "Ta": [[10.61, 1.65, 2.46], [0.47, 5.03, 9.31], [1.72, 4.87, 5.59], [3.83, 3.65, 9.23], [4.16, 11.35, 0.01], [4.43, 4.71, 3.57], [10.04, 5.38, 6.67], [5.6, 6.69, 10.43], [7.01, 3.87, 11.36], [6.17, 8.73, 6.91], [9.82, 9.7, 8.63], [10.91, 5.82, 3.42], [7.11, 9.41, 3.41], [5.69, 2.57, 6.1], [4.15, 0.11, 8.34], [8.59, 6.75, 9.22], [10.41, 9.43, 2.4], [3.77, 8.15, 2.06], [1.51, 1.4, 7.13], [7.26, 0.8, 1.5]], "Ti": [[7.13, 3.84, 8.42], [4.05, 6.76, 7.67], [1.02, 7.81, 7.86], [9.08, 8.34, 5.98], [7.76, 5.99, 4.5], [8.52, 2.56, 5.04], [10.46, 11.03, 5.19], [1.59, 8.43, 4.54]]}}, "density": {"method": "The volume that VASP's r²SCAN+rVV10 gave after the learned potential's quench.", "known_error": "It was 4% from the measured density (root mean square) in 45 oxide glasses and dense films.", "g_per_cm3": 6.36}, "thermal_conductivity": {"method": "Calculated by the harmonic theory of Allen and Feldman, in r²SCAN+rVV10 without spin, by our plane-wave PAW DFT code. That relaxed the cell's atoms again at its volume, to 0.003 eV/Å, and found its force constants by perturbation theory, at 500 eV and Γ. They were interpolated to 4×4×4 wavevectors, with the long-ranged forces of the Born charges. A mode's diffusivity sums its couplings to the others by the heat flux, and we gave that sum's delta function a Gaussian's standard deviation of 1 meV, which is four spacings of the lower half of the modes. The modes have Bose–Einstein statistics, and the structure is frozen at every temperature. Anharmonicity, the long free paths of sound waves, any electrons' heat and a film's interfaces are left out.", "known_error": "It usually reads low, and it failed its check on films. For about 55 bulk oxide glasses at room temperature, it gave a median 0.8 of the measured value, and 0.65 to 1.1 for eight in ten. About a quarter of those were measured as diffusivities, which we multiplied by our own heat capacities. For 19 oxide and nitride films the median was 0.8 too, but that range was 0.5 to 1.6, and it predicted the changes between one laboratory's films no better than assuming none. In–Zn and In–Ga–Zn oxides read 0.45 to 0.75, and no oxide of Hf or Zr could be checked. Other temperatures are nearly unchecked, and the cold values can be much lower still, as Si₃N₄'s was at 100 K.", "at_300_k_w_per_m_k": 0.617, "along_x_y_and_z_at_300_k_w_per_m_k": [0.652, 0.612, 0.588], "by_temperature_w_per_m_k": {"100 K": 0.324, "150 K": 0.432, "200 K": 0.512, "250 K": 0.572, "300 K": 0.617, "400 K": 0.678, "500 K": 0.714, "600 K": 0.737}}, "dielectric_response": {"method": "Perturbation theory in r²SCAN+rVV10 by our DFT code, on a shifted 2×2×2 mesh, with the ions' part from the harmonic modes at Γ. One soft mode can dominate that part in a cell.", "known_error": "These weren't themselves checked against measurements. In 356 oxide cells both constants were a median 2% above those of a method in VASP, whose static constant erred by about 25% against measured oxides. That one was 1.6 to 1.8 times too high for five of nine films with much La or Zr, and only 0.4 to 0.6 of the four highest measured constants, those of Nb₂O₅, SrTa₂O₆, LaLuO₃ and a bismuth borate.", "electronic_dielectric_constant": 4.12, "static_dielectric_constant": 16.4, "mean_born_charges_e": {"La": 4.71, "O": -2.36, "Ta": 5.67, "Ti": 4.66}}, "run_times": ["r²SCAN+rVV10 relaxation, perturbation theory with a field and Allen–Feldman sums in our DFT code (104 atoms): 763 s on 16 vCPUs (AMD EPYC)."]}